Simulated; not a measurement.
{"formula": "Ti2WAl", "space_group": "Fm-3m", "property": "plasma frequency and Fermi velocity", "method": {"name": "r²SCAN", "program": "The DFT code and BoltzTraP2 26.3.1", "known_error": "In our tests on 28 metals, its plasma frequencies missed the measured ones by 13% in the median and were mostly too high, most of all in the magnets Fe and FeSn, at 1.7 and 2.6 times the measured."}, "notes": ["BoltzTraP2 interpolated the bands from 120 irreducible k-points. The sums over the Fermi surface are at 300 K, without spin–orbit coupling. The plasma frequency is Drude's, unscreened. All electrons are taken to have one mean free path λ, which isn't calculated. Correlations that make electrons heavier are left out."], "caution": "The crystal's structure or ground state is in some doubt; see the notes after the results.", "structure": {"cell": {"a": 6.337}, "sites": [["Ti", "8c", 0.25, 0.25, 0.25], ["W", "4a", 0, 0, 0], ["Al", "4b", 0.5, 0.5, 0.5]], "relaxed_in": "r²SCAN", "starting_structure": "a calculated one from the Materials Project"}, "values": {"plasma_frequency_eV": 3.57, "rms_fermi_velocity_1e5_m_per_s": 3.14, "resistivity_times_mean_free_path_1e-16_ohm_m2": 13.1}, "ground_state": {"method": "r²SCAN", "program": "dft", "energy_above_hull_meV_per_atom": 21, "magnetic_order": "none"}, "notes_on_the_results": {"notes": ["On their own k-mesh, these sums have 0.79 states per eV and atom at the Fermi level.", "The remaining notes are on the crystal's structure and ground state.", "The crystal lies 21 meV per atom above another structure of this formula, one from OQMD in space group P4/mmm.", "Spin–orbit coupling takes the ground state's density of states at the Fermi level from 0.73 to 0.52 per eV per atom. So large a change may come from a sharp peak, and is then unreliable."]}, "run_times": {"this_property": ["r²SCAN single point with band energies, 3 runs (4 atoms, 9×9×9 k-mesh): from 6 s (bands at 120 k-points) to 11 s (bands at 320 k-points) on 4 vCPUs (AMD EPYC), summing to 24 s.", "BoltzTraP2, band interpolation and Boltzmann transport, 2 runs (4 atoms): 4 s (2 bands, 56 irreducible k-points) and 5 s (3 bands, 120 irreducible k-points) on 4 vCPUs (AMD EPYC).", "Together these used 2.2 vCPU-minutes."]}}